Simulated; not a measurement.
{"formula": "Sr2ScGaO5", "space_group": "Ima2", "property": "vacancy", "of": {"defect": "Sc vacancy", "charge": 0}, "method": {"name": "r²SCAN supercell, relaxed in a fixed cell", "program": "dft", "known_error": "In 25 pure metals the vacancy's energy was 0.3 eV from the measured one on average and up to 1.1 eV off, and five vacancies other than O's in compounds with a gap were 0.2 to 1.1 eV too low; no alloy or metallic compound was checked, and of magnetic compounds only two oxides, whose O vacancies were 0.3 and 0.9 eV too high."}, "notes": ["It is in a supercell of 90 atoms that repeats every 11.8 Å.", "In the compound the chemical potential of Sc is at most its element's, and wherever it is lower, the vacancy costs less by as much.", "Only the neutral defect was calculated, though in a crystal with a gap a charged one may cost less.", "The remaining notes are on the crystal's structure and ground state.", "The gap in r²SCAN is typically 20 to 30% too narrow, by our tests."], "caution": "Some of these results are doubtful; see the notes after them.", "values": {"formation_energy_with_its_atom_put_in_its_element_eV": 12.88, "the_same_with_no_atom_moved_eV": 14.96, "element_as": "hcp Sc (space group P6_3/mmc, ferromagnetic in r²SCAN, unlike the real metal; the moments lower that metal by about 40 meV per Sc atom)", "change_of_net_moment_muB": 1.0}, "structure": {"cell": {"a": 15.112, "b": 5.925, "c": 5.697}, "sites": [["Sr", "8c", 0.1116, 0.0205, 0], ["Sc", "4a", 0, 0, 0.4937], ["Ga", "4b", 0.25, 0.5722, 0.0238], ["O", "4b", 0.25, 0.6592, 0.3447], ["O", "8c", 0.012, 0.7465, 0.2459], ["O", "8c", 0.1441, 0.0663, 0.4721]], "relaxed_in": "r²SCAN", "starting_structure": "a calculated one from the Materials Project"}, "ground_state": {"method": "r²SCAN", "program": "dft", "energy_above_hull_meV_per_atom": 0, "magnetic_order": "none"}, "notes_on_the_results": {"notes": ["Relaxing moves the nearest atoms: 6 O by between 0.30 Å inwards and 0.41 Å outwards. The distances that shorten by 0.4 Å or more, to under 3.6 Å, are 2 O–Sr from 3.06 to 2.64 Å and 1 O–O from 2.85 to 1.52 Å.", "The crystal's gap in r²SCAN is 3.44 eV, and the vacancy leaves 1.0 empty states in it, about 0.7 eV above the valence band.", "Many real oxides, nitrides and halides trap a hole on one or two anions beside a cation's vacancy, and a functional without exact exchange tends to spread it. So such a vacancy's empty levels may lie much deeper in the gap, and nothing here shows that it is a shallow acceptor.", "One Sc lies 7.6 Å away, about as far as the supercell reaches, yet its bond to one O, which is 5.4 Å from the defect, goes from 2.22 to 2.08 Å. So the distortion may be that of the defect and its copies together, and a lone one's may differ. A learned potential (PET-OMat) gave DFT its first guess. It also pushed the atoms around this vacancy to look for other minima, and the lowest that it reached in that way led DFT to the form that counts. Such a search can miss a still lower one. Seven further starting structures for DFT had a new bond between two of the vacancy's anions, or one anion moved into the empty site. Those gave no clearly lower form. Also relaxed: the same site from a starting structure with an anion in the empty site, 0.02 eV higher (its largest move is O's 0.69 Å and its shortest new contact is O–O at 1.52 Å); the same site from a starting structure with bonded anions, 0.25 eV higher (its largest move is O's 1.34 Å and its shortest new contact is O–O at 1.35 Å); the same site from its first guess, 0.46 eV higher (its largest move is Sr's 0.49 Å); the same site from a starting structure with bonded anions, 1.15 eV higher; the same site from a starting structure with bonded anions, 1.18 eV higher; the same site from a starting structure with an anion in the empty site, 2.62 eV higher."]}, "run_times": {"this_property": ["The learned potential PET-OMat, relaxations of a supercell with a vacancy (89 atoms, 1 defect position): 88 s on 16 vCPUs (Intel Xeon).", "r²SCAN relaxation in a fixed cell, 21 runs (4 k-points): from 28 s (90 atoms, 6 steps) to 1.7 min (89 atoms, 23 steps) on 16 vCPUs (AMD EPYC), summing to 21 min.", "r²SCAN single point, 27 runs (89 atoms, spin-polarised): from 28 s (4 k-points) to 1.9 min (16 k-points) on 16 vCPUs (AMD EPYC), summing to 18 min.", "r²SCAN single point, 2 runs (18 atoms): 10 s (20 k-points) and 20 s (80 k-points) on 4 vCPUs (AMD EPYC).", "Together these used 11 vCPU-hours.", "Its runs, timed or not, include those on the perfect crystal, but not any shared ones behind its element's energy."]}}